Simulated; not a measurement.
{"material": "amorphous Al₀.₇Si₀.₃O₀.₆₆N₀.₆₆ on GaN", "family": "amorphous insulators on GaN and silicon carbide", "design": {"channel": "GaN", "host": "Al", "guest": "Si", "share": 0.3, "nitrogen": 0.5}, "what": "one periodic stack of amorphous Al₀.₇Si₀.₃O₀.₆₆N₀.₆₆ and GaN(0001), with two interfaces", "formula": "Al42Ga120H18N164O42Si18", "method": "Quenched from the melt with the learned potential PET-MAD, and partly relaxed in r²SCAN with the channel's inner planes held. The barriers use this stack's line-up, HSE06 edges for the channel, and dielectric-dependent PBE0 edges for the vibrating glass. The channel is two mirrored halves, whose backs are capped with hydrogen and face each other across a gap.", "check_against_measurements": {"summary": "Barriers for holes were compared with 18 photoemission values from three groups, mostly of simple oxides on GaN. A change of insulator within one group's values was 0.63 eV off, against 1.03 eV for predicting no change, but among the metal oxides alone it was hardly better than predicting no change. Barriers for electrons failed the same check (1.6 eV off, no better than no change), and oxynitrides, the interface's own dipole and the other properties are unchecked.", "properties": {"barrier for holes": {"bar": "missed, with an error in a change of 0.63 eV, where 0.5 was allowed and predicting no change gives 1.03", "least_change_taken_as_resolved": "0.65 eV"}}, "failed": {"barrier for electrons": "an error in a change of 1.63 eV, against a bar of 0.50 and 1.60 for predicting no change"}}, "known_limit": "Against 12 measured cases on GaN and SiC, ten of this method's conduction edges were within about 0.8 eV, as often high as low. MgO's was about 3 eV too low, and that of an oxide of Al and Ti 1.5 eV too high. So a change in the barrier for electrons between insulators was no better than predicting none.", "caveats": ["By our own rule, a cell is partly crystallised if its cations' strongest Bragg peak is over half a perfect crystal's. Glassy ones have 0.15 to 0.4 of it, and some lie between.", "The hybrid's gaps of these glasses can miss those of real films by about 2 eV either way. Silica's is 9.9 eV against a measured 8.9 (Afanas'ev and Stesmans, 2000), and MgO's barriers on GaN are 2.3 eV for holes and 0.1 for electrons, against a measured 1.2 and 2.8 (Supardan and colleagues, 2019)."], "against_photoemission": "This very pair wasn't compared. In the check's Al₂O₃ on GaN, the insulator's conduction edge over the channel's valence edge is 0.13 eV above the median of 3 series of measurements (whose values span 0.8 eV), and the barrier for holes is within 0.1 eV of the median of 2 series of measurements (whose values span 0.8 eV). Nitrogen moves the valence edge, and this design may miss by another amount.", "quench_ps": 13.8, "partly_crystallised": false, "strongest_bragg_peak_of_the_cations": 0.185, "barriers_ev": {"electrons": 2.092, "holes": 0.129}, "r2scan_gap_at_one_k_point_ev": 1.203, "largest_force_left_ev_angstrom": 0.032, "structure_from_learned_potential": {"lattice_angstrom": [[9.567, 5.524, 0.0], [-9.567, 5.524, 0.0], [0.0, 0.0, 45.917]], "sites_fractional": [["Ga", 0.9967, 0.4939, 0.6107], ["Ga", 0.1656, 0.8406, 0.6126], ["Ga", 0.9942, 0.0072, 0.6127], ["Ga", 0.1643, 0.3316, 0.6128], ["Ga", 0.3278, 0.6638, 0.6122], ["Ga", 0.3352, 0.1726, 0.611], ["Ga", 0.4949, 0.504, 0.608], ["Ga", 0.6622, 0.833, 0.6117], ["Ga", 0.4923, 0.9965, 0.6105], ["Ga", 0.667, 0.3392, 0.6083], ["Ga", 0.8355, 0.6686, 0.6089], ["Ga", 0.8266, 0.1625, 0.6116], ["N", 0.1605, 0.6691, 0.5991], ["N", 0.3294, 0.004, 0.5973], ["N", 0.1648, 0.1649, 0.5981], ["N", 0.3263, 0.4977, 0.596], ["N", 0.4957, 0.8315, 0.5963], ["N", 0.4972, 0.3364, 0.5956], ["N", 0.6672, 0.6678, 0.5974], ["N", 0.8289, 0.9982, 0.5963], ["N", 0.6607, 0.1668, 0.5976], ["N", 0.8379, 0.504, 0.5954], ["N", 0.9993, 0.841, 0.5983], ["N", 0.997, 0.3299, 0.5974], ["Ga", 0.1662, 0.6672, 0.5554], ["Ga", 0.3329, 0.0007, 0.5546], ["Ga", 0.1663, 0.1664, 0.5551], ["Ga", 0.3315, 0.4995, 0.5542], ["Ga", 0.4995, 0.8327, 0.5546], ["Ga", 0.4991, 0.3333, 0.5536], ["Ga", 0.6669, 0.6676, 0.5543], ["Ga", 0.8329, 0.9996, 0.5544], ["Ga", 0.6661, 0.166, 0.5547], ["Ga", 0.8347, 0.5007, 0.5535], ["Ga", 0.0009, 0.8356, 0.555], ["Ga", 1.0, 0.3327, 0.5548], ["N", 0.0, 0.5, 0.5405], ["N", 0.1667, 0.8333, 0.5405], ["N", 0.0, 0.0, 0.5405], ["N", 0.1667, 0.3333, 0.5405], ["N", 0.3333, 0.6667, 0.5405], ["N", 0.3333, 0.1667, 0.5405], ["N", 0.5, 0.5, 0.5405], ["N", 0.6667, 0.8333, 0.5405], ["N", 0.5, 0.0, 0.5405], ["N", 0.6667, 0.3333, 0.5405], ["N", 0.8333, 0.6667, 0.5405], ["N", 0.8333, 0.1667, 0.5405], ["Ga", 0.0, 0.5, 0.4979], ["Ga", 0.1667, 0.8333, 0.4979], ["Ga", 0.0, 0.0, 0.4979], ["Ga", 0.1667, 0.3333, 0.4979], ["Ga", 0.3333, 0.6667, 0.4979], ["Ga", 0.3333, 0.1667, 0.4979], ["Ga", 0.5, 0.5, 0.4979], ["Ga", 0.6667, 0.8333, 0.4979], ["Ga", 0.5, 0.0, 0.4979], ["Ga", 0.6667, 0.3333, 0.4979], ["Ga", 0.8333, 0.6667, 0.4979], ["Ga", 0.8333, 0.1667, 0.4979], ["N", 0.1667, 0.6667, 0.484], ["N", 0.3333, 1.0, 0.484], ["N", 0.1667, 0.1667, 0.484], ["N", 0.3333, 0.5, 0.484], ["N", 0.5, 0.8333, 0.484], ["N", 0.5, 0.3333, 0.484], ["N", 0.6667, 0.6667, 0.484], ["N", 0.8333, 1.0, 0.484], ["N", 0.6667, 0.1667, 0.484], ["N", 0.8333, 0.5, 0.484], ["N", 0.0, 0.8333, 0.484], ["N", 1.0, 0.3333, 0.484], ["Ga", 0.1667, 0.6667, 0.4414], ["Ga", 0.3333, 1.0, 0.4414], ["Ga", 0.1667, 0.1667, 0.4414], ["Ga", 0.3333, 0.5, 0.4414], ["Ga", 0.5, 0.8333, 0.4414], ["Ga", 0.5, 0.3333, 0.4414], ["Ga", 0.6667, 0.6667, 0.4414], ["Ga", 0.8333, 1.0, 0.4414], ["Ga", 0.6667, 0.1667, 0.4414], ["Ga", 0.8333, 0.5, 0.4414], ["Ga", 0.0, 0.8333, 0.4414], ["Ga", 1.0, 0.3333, 0.4414], ["N", 0.0, 0.5, 0.4274], ["N", 0.1667, 0.8333, 0.4274], ["N", 0.0, 0.0, 0.4274], ["N", 0.1667, 0.3333, 0.4274], ["N", 0.3333, 0.6667, 0.4274], ["N", 0.3333, 0.1667, 0.4274], ["N", 0.5, 0.5, 0.4274], ["N", 0.6667, 0.8333, 0.4274], ["N", 0.5, 0.0, 0.4274], ["N", 0.6667, 0.3333, 0.4274], ["N", 0.8333, 0.6667, 0.4274], ["N", 0.8333, 0.1667, 0.4274], ["Ga", 0.0, 0.5, 0.3848], ["Ga", 0.1667, 0.8333, 0.3848], ["Ga", 0.0, 0.0, 0.3848], ["Ga", 0.1667, 0.3333, 0.3848], ["Ga", 0.3333, 0.6667, 0.3848], ["Ga", 0.3333, 0.1667, 0.3848], ["Ga", 0.5, 0.5, 0.3848], ["Ga", 0.6667, 0.8333, 0.3848], ["Ga", 0.5, 0.0, 0.3848], ["Ga", 0.6667, 0.3333, 0.3848], ["Ga", 0.8333, 0.6667, 0.3848], ["Ga", 0.8333, 0.1667, 0.3848], ["N", 0.1667, 0.6667, 0.3709], ["N", 0.3333, 1.0, 0.3709], ["N", 0.1667, 0.1667, 0.3709], ["N", 0.3333, 0.5, 0.3709], ["N", 0.5, 0.8333, 0.3709], ["N", 0.5, 0.3333, 0.3709], ["N", 0.6667, 0.6667, 0.3709], ["N", 0.8333, 1.0, 0.3709], ["N", 0.6667, 0.1667, 0.3709], ["N", 0.8333, 0.5, 0.3709], ["N", 0.0, 0.8333, 0.3709], ["N", 1.0, 0.3333, 0.3709], ["H", 0.3333, 1.0, 0.3486], ["H", 0.1667, 0.1667, 0.3486], ["H", 0.3333, 0.5, 0.3486], ["H", 0.5, 0.8333, 0.3486], ["H", 0.6667, 0.6667, 0.3486], ["H", 0.6667, 0.1667, 0.3486], ["H", 0.8333, 0.5, 0.3486], ["H", 0.0, 0.8333, 0.3486], ["H", 1.0, 0.3333, 0.3486], ["Ga", 0.9994, 0.4994, 0.0032], ["Ga", 0.1671, 0.8361, 0.0017], ["Ga", 0.0018, 0.0052, 0.0016], ["Ga", 0.1683, 0.3347, 0.0019], ["Ga", 0.3322, 0.6662, 0.0017], ["Ga", 0.3335, 0.1712, 0.0003], ["Ga", 0.5014, 0.5081, 0.9976], ["Ga", 0.6778, 0.8322, 0.9968], ["Ga", 0.5058, 0.9973, 0.0007], ["Ga", 0.6613, 0.3239, 0.9986], ["Ga", 0.8259, 0.6537, 0.0015], ["Ga", 0.8353, 0.1665, 0.0012], ["N", 0.1669, 0.6684, 0.0153], ["N", 0.3385, 0.0027, 0.0131], ["N", 0.1668, 0.1672, 0.0158], ["N", 0.3343, 0.5012, 0.0145], ["N", 0.5054, 0.8293, 0.0126], ["N", 0.5023, 0.3397, 0.0129], ["N", 0.6673, 0.6665, 0.0144], ["N", 0.8338, 0.0001, 0.0143], ["N", 0.668, 0.1634, 0.015], ["N", 0.8289, 0.4902, 0.0146], ["N", 0.9953, 0.8316, 0.0127], ["N", 0.0005, 0.3324, 0.015], ["Ga", 0.1671, 0.6669, 0.0575], ["Ga", 0.3348, 0.0011, 0.0564], ["Ga", 0.167, 0.1668, 0.0575], ["Ga", 0.3344, 0.5001, 0.0568], ["Ga", 0.5018, 0.8329, 0.056], ["Ga", 0.501, 0.3353, 0.0557], ["Ga", 0.6658, 0.6668, 0.0564], ["Ga", 0.8326, 0.9994, 0.0567], ["Ga", 0.667, 0.1669, 0.057], ["Ga", 0.8319, 0.498, 0.057], ["Ga", 0.9989, 0.8331, 0.0565], ["Ga", 1.0, 0.3326, 0.0573], ["N", 0.0, 0.5, 0.0705], ["N", 0.1667, 0.8333, 0.0705], ["N", 0.0, 0.0, 0.0705], ["N", 0.1667, 0.3333, 0.0705], ["N", 0.3333, 0.6667, 0.0705], ["N", 0.3333, 0.1667, 0.0705], ["N", 0.5, 0.5, 0.0705], ["N", 0.6667, 0.8333, 0.0705], ["N", 0.5, 0.0, 0.0705], ["N", 0.6667, 0.3333, 0.0705], ["N", 0.8333, 0.6667, 0.0705], ["N", 0.8333, 0.1667, 0.0705], ["Ga", 0.0, 0.5, 0.1131], ["Ga", 0.1667, 0.8333, 0.1131], ["Ga", 0.0, 0.0, 0.1131], ["Ga", 0.1667, 0.3333, 0.1131], ["Ga", 0.3333, 0.6667, 0.1131], ["Ga", 0.3333, 0.1667, 0.1131], ["Ga", 0.5, 0.5, 0.1131], ["Ga", 0.6667, 0.8333, 0.1131], ["Ga", 0.5, 0.0, 0.1131], ["Ga", 0.6667, 0.3333, 0.1131], ["Ga", 0.8333, 0.6667, 0.1131], ["Ga", 0.8333, 0.1667, 0.1131], ["N", 0.1667, 0.6667, 0.1271], ["N", 0.3333, 1.0, 0.1271], ["N", 0.1667, 0.1667, 0.1271], ["N", 0.3333, 0.5, 0.1271], ["N", 0.5, 0.8333, 0.1271], ["N", 0.5, 0.3333, 0.1271], ["N", 0.6667, 0.6667, 0.1271], ["N", 0.8333, 1.0, 0.1271], ["N", 0.6667, 0.1667, 0.1271], ["N", 0.8333, 0.5, 0.1271], ["N", 0.0, 0.8333, 0.1271], ["N", 1.0, 0.3333, 0.1271], ["Ga", 0.1667, 0.6667, 0.1697], ["Ga", 0.3333, 1.0, 0.1697], ["Ga", 0.1667, 0.1667, 0.1697], ["Ga", 0.3333, 0.5, 0.1697], ["Ga", 0.5, 0.8333, 0.1697], ["Ga", 0.5, 0.3333, 0.1697], ["Ga", 0.6667, 0.6667, 0.1697], ["Ga", 0.8333, 1.0, 0.1697], ["Ga", 0.6667, 0.1667, 0.1697], ["Ga", 0.8333, 0.5, 0.1697], ["Ga", 0.0, 0.8333, 0.1697], ["Ga", 1.0, 0.3333, 0.1697], ["N", 0.0, 0.5, 0.1836], ["N", 0.1667, 0.8333, 0.1836], ["N", 0.0, 0.0, 0.1836], ["N", 0.1667, 0.3333, 0.1836], ["N", 0.3333, 0.6667, 0.1836], ["N", 0.3333, 0.1667, 0.1836], ["N", 0.5, 0.5, 0.1836], ["N", 0.6667, 0.8333, 0.1836], ["N", 0.5, 0.0, 0.1836], ["N", 0.6667, 0.3333, 0.1836], ["N", 0.8333, 0.6667, 0.1836], ["N", 0.8333, 0.1667, 0.1836], ["Ga", 0.0, 0.5, 0.2262], ["Ga", 0.1667, 0.8333, 0.2262], ["Ga", 0.0, 0.0, 0.2262], ["Ga", 0.1667, 0.3333, 0.2262], ["Ga", 0.3333, 0.6667, 0.2262], ["Ga", 0.3333, 0.1667, 0.2262], ["Ga", 0.5, 0.5, 0.2262], ["Ga", 0.6667, 0.8333, 0.2262], ["Ga", 0.5, 0.0, 0.2262], ["Ga", 0.6667, 0.3333, 0.2262], ["Ga", 0.8333, 0.6667, 0.2262], ["Ga", 0.8333, 0.1667, 0.2262], ["N", 0.1667, 0.6667, 0.2402], ["N", 0.3333, 1.0, 0.2402], ["N", 0.1667, 0.1667, 0.2402], ["N", 0.3333, 0.5, 0.2402], ["N", 0.5, 0.8333, 0.2402], ["N", 0.5, 0.3333, 0.2402], ["N", 0.6667, 0.6667, 0.2402], ["N", 0.8333, 1.0, 0.2402], ["N", 0.6667, 0.1667, 0.2402], ["N", 0.8333, 0.5, 0.2402], ["N", 0.0, 0.8333, 0.2402], ["N", 1.0, 0.3333, 0.2402], ["H", 0.3333, 1.0, 0.2624], ["H", 0.1667, 0.1667, 0.2624], ["H", 0.3333, 0.5, 0.2624], ["H", 0.5, 0.8333, 0.2624], ["H", 0.6667, 0.6667, 0.2624], ["H", 0.6667, 0.1667, 0.2624], ["H", 0.8333, 0.5, 0.2624], ["H", 0.0, 0.8333, 0.2624], ["H", 1.0, 0.3333, 0.2624], ["N", 0.1806, 0.3266, 0.6532], ["Al", 0.5396, 0.041, 0.7092], ["Al", 0.0409, 0.8685, 0.8398], ["N", 0.7119, 0.4966, 0.7983], ["Al", 0.3092, 0.8992, 0.6779], ["O", 0.6923, 0.649, 0.7246], ["N", 0.8781, 0.7731, 0.8671], ["O", 0.0305, 0.3289, 0.8077], ["N", 0.6735, 0.7616, 0.8124], ["O", 0.8318, 0.5158, 0.8964], ["O", 0.8226, 0.8863, 0.7608], ["N", 0.4829, 0.8646, 0.8036], ["N", 0.22, 0.7624, 0.9142], ["Si", 0.5853, 0.3806, 0.7739], ["Al", 0.8554, 0.0207, 0.9417], ["N", 0.823, 0.1401, 0.6516], ["Si", 0.1745, 0.1959, 0.9479], ["O", 0.978, 0.5381, 0.7975], ["Al", 0.5153, 0.499, 0.7214], ["Si", 0.6758, 0.1503, 0.9467], ["Si", 0.8365, 0.5144, 0.6626], ["O", 0.3063, 0.5023, 0.9076], ["Al", 0.6516, 0.9163, 0.8216], ["O", 0.5249, 0.3453, 0.914], ["O", 0.4772, 0.6964, 0.8552], ["N", 0.7161, 0.2006, 0.7022], ["O", 0.3811, 0.0208, 0.93], ["N", 0.2682, 0.9804, 0.8235], ["Al", 0.5978, 0.7237, 0.9303], ["O", 0.6697, 0.1258, 0.9117], ["Al", 0.6212, 0.1674, 0.7733], ["N", 0.0056, 0.8735, 0.922], ["N", 0.7422, 0.8436, 0.9568], ["N", 0.6615, 0.8431, 0.653], ["N", 0.9785, 0.6734, 0.7489], ["O", 0.8607, 0.9949, 0.903], ["O", 0.4421, 0.9446, 0.6489], ["Al", 0.8589, 0.6504, 0.7195], ["Al", 0.0689, 0.5803, 0.835], ["Al", 0.188, 0.9104, 0.9243], ["Si", 0.2006, 0.1408, 0.8806], ["Al", 0.3727, 0.0522, 0.8584], ["O", 0.667, 0.3296, 0.7503], ["Al", 0.3241, 0.4965, 0.6672], ["N", 0.3838, 0.0574, 0.7039], ["Si", 0.889, 0.1917, 0.7947], ["Al", 0.8793, 0.0775, 0.8582], ["N", 0.754, 0.2243, 0.8007], ["N", 0.829, 0.5035, 0.6985], ["N", 0.5012, 0.5449, 0.9559], ["O", 0.6389, 0.5081, 0.8594], ["N", 0.6578, 0.9742, 0.8611], ["Al", 0.8446, 0.7556, 0.9407], ["Al", 0.2939, 0.3392, 0.837], ["Al", 0.3208, 0.8421, 0.8213], ["Si", 0.2104, 0.7338, 0.878], ["N", 0.9105, 0.1845, 0.758], ["O", 0.2515, 0.2385, 0.8031], ["O", 0.1647, 0.8182, 0.7077], ["O", 0.1564, 0.8101, 0.9623], ["O", 0.3049, 0.6525, 0.9601], ["Al", 0.4176, 0.6652, 0.8184], ["Al", 0.4875, 0.8137, 0.6633], ["N", 0.3365, 0.6527, 0.6522], ["O", 0.7902, 0.6026, 0.9619], ["Si", 0.3045, 0.5667, 0.7336], ["Al", 0.7844, 0.1119, 0.7284], ["Al", 0.6283, 0.4953, 0.9376], ["N", 0.701, 0.6499, 0.9127], ["O", 0.0197, 0.0691, 0.961], ["O", 0.9372, 0.4479, 0.6524], ["N", 0.5233, 0.3616, 0.6979], ["Al", 0.5313, 0.3281, 0.8749], ["Si", 0.6754, 0.1304, 0.875], ["O", 0.1707, 0.5922, 0.7261], ["O", 0.1734, 0.1903, 0.9125], ["O", 0.1656, 0.883, 0.6541], ["N", 0.5892, 0.0257, 0.7477], ["Si", 0.1345, 0.7114, 0.7356], ["O", 0.2395, 0.0661, 0.7593], ["Si", 0.1666, 0.439, 0.8879], ["Al", 0.8043, 0.398, 0.8132], ["Al", 0.455, 0.1999, 0.9392], ["O", 0.4817, 0.4913, 0.65], ["Si", 0.5297, 0.3796, 0.6606], ["O", 0.1713, 0.3384, 0.8621], ["N", 0.9494, 0.8156, 0.8046], ["Al", 0.298, 0.1087, 0.7947], ["O", 0.5536, 0.9893, 0.9603], ["Si", 0.7726, 0.6157, 0.8825], ["O", 0.9207, 0.8206, 0.7035], ["Si", 0.9434, 0.9093, 0.8909], ["N", 0.4184, 0.497, 0.8155], ["O", 0.2782, 0.8337, 0.7546], ["N", 0.0179, 0.3763, 0.9088], ["N", 0.85, 0.0356, 0.8137], ["N", 0.6262, 0.2665, 0.9586], ["Al", 0.4564, 0.8547, 0.7636], ["O", 0.7753, 0.9693, 0.704], ["O", 0.0153, 0.4985, 0.9624], ["O", 0.4271, 0.6932, 0.7519], ["N", 0.0396, 0.0374, 0.8635], ["N", 0.1382, 0.5607, 0.8705], ["Al", 0.3244, 0.5057, 0.9448], ["O", 0.1845, 0.1563, 0.6974], ["Al", 0.8773, 0.2813, 0.677], ["N", 0.4785, 0.4229, 0.7578], ["O", 0.3949, 0.2201, 0.652], ["N", 0.9738, 0.0097, 0.658], ["Al", 0.1223, 0.4873, 0.7888], ["N", 0.3696, 0.8609, 0.8638], ["Al", 0.0016, 0.3424, 0.9464], ["N", 0.3687, 0.5145, 0.7065], ["Al", 0.0014, 0.8563, 0.6689], ["O", 0.2371, 0.0112, 0.8876], ["Al", 0.3534, 0.1921, 0.6915], ["O", 0.4472, 0.863, 0.6973], ["O", 0.8903, 0.461, 0.8462], ["Al", 0.6172, 0.5794, 0.8221], ["N", 0.167, 0.3425, 0.9595], ["N", 0.6797, 0.4062, 0.6467], ["Al", 0.3367, 0.3954, 0.781], ["Al", 0.15, 0.6579, 0.9473], ["N", 0.2335, 0.6393, 0.8124], ["N", 0.2088, 0.4304, 0.7594], ["Al", 0.6795, 0.3416, 0.7113], ["N", 0.3492, 0.2426, 0.8613], ["N", 0.5626, 0.1835, 0.8651], ["Al", 0.4219, 0.883, 0.9299], ["N", 0.9998, 0.2473, 0.7001], ["N", 0.3094, 0.184, 0.9604], ["Si", 0.5066, 0.8281, 0.8749], ["Si", 0.8018, 0.9887, 0.6653], ["Al", 0.9252, 0.4311, 0.8828], ["O", 0.4958, 0.2163, 0.7888], ["Si", 0.8336, 0.8713, 0.7964], ["Al", 0.9111, 0.6541, 0.7856], ["N", 0.8366, 0.1733, 0.958], ["O", 0.8443, 0.2226, 0.867], ["Si", 0.0868, 0.1927, 0.6761], ["N", 0.5147, 0.8091, 0.9115], ["Al", 0.0647, 0.2855, 0.7374], ["Al", 0.7905, 0.8384, 0.7247], ["O", 0.1016, 0.7468, 0.8527], ["O", 0.8927, 0.6787, 0.6507], ["Al", 0.265, 0.9719, 0.7341]]}, "structure_after_r2scan": {"lattice_angstrom": [[9.567, 5.524, 0.0], [-9.567, 5.524, 0.0], [0.0, 0.0, 45.917]], "sites_fractional": [["Ga", 0.9997, 0.4945, 0.6109], ["Ga", 0.1688, 0.8415, 0.6125], ["Ga", 0.9975, 0.0078, 0.6129], ["Ga", 0.1683, 0.3327, 0.6126], ["Ga", 0.3317, 0.6651, 0.6123], ["Ga", 0.3386, 0.1735, 0.6111], ["Ga", 0.498, 0.5047, 0.6082], ["Ga", 0.6661, 0.8349, 0.6117], ["Ga", 0.4957, 0.9974, 0.6105], ["Ga", 0.6702, 0.3403, 0.6083], ["Ga", 0.8385, 0.6689, 0.6092], ["Ga", 0.8308, 0.1637, 0.6119], ["N", 0.1634, 0.6699, 0.5991], ["N", 0.3327, 0.0049, 0.5972], ["N", 0.1679, 0.1654, 0.598], ["N", 0.3301, 0.4991, 0.5959], ["N", 0.4993, 0.8329, 0.5963], ["N", 0.5002, 0.3375, 0.5956], ["N", 0.6705, 0.6687, 0.5975], ["N", 0.8329, 0.9997, 0.5963], ["N", 0.6642, 0.1678, 0.5978], ["N", 0.8411, 0.5051, 0.5953], ["N", 0.002, 0.8413, 0.5983], ["N", 0.0004, 0.3311, 0.5974], ["Ga", 0.1664, 0.6673, 0.5555], ["Ga", 0.3333, 0.0008, 0.5547], ["Ga", 0.1666, 0.1664, 0.5552], ["Ga", 0.3319, 0.4997, 0.5543], ["Ga", 0.4999, 0.8328, 0.5546], ["Ga", 0.4994, 0.3334, 0.5538], ["Ga", 0.6673, 0.6677, 0.5545], ["Ga", 0.8334, 0.9998, 0.5546], ["Ga", 0.6664, 0.166, 0.5549], ["Ga", 0.8351, 0.5009, 0.5536], ["Ga", 0.0011, 0.8358, 0.5551], ["Ga", 0.0003, 0.3328, 0.5549], ["N", 0.0, 0.5, 0.5405], ["N", 0.1667, 0.8333, 0.5405], ["N", 0.0, 0.0, 0.5405], ["N", 0.1667, 0.3333, 0.5405], ["N", 0.3333, 0.6667, 0.5405], ["N", 0.3333, 0.1667, 0.5405], ["N", 0.5, 0.5, 0.5405], ["N", 0.6667, 0.8333, 0.5405], ["N", 0.5, 0.0, 0.5405], ["N", 0.6667, 0.3333, 0.5405], ["N", 0.8333, 0.6667, 0.5405], ["N", 0.8333, 0.1667, 0.5405], ["Ga", 0.0, 0.5, 0.4979], ["Ga", 0.1667, 0.8333, 0.4979], ["Ga", 0.0, 0.0, 0.4979], ["Ga", 0.1667, 0.3333, 0.4979], ["Ga", 0.3333, 0.6667, 0.4979], ["Ga", 0.3333, 0.1667, 0.4979], ["Ga", 0.5, 0.5, 0.4979], ["Ga", 0.6667, 0.8333, 0.4979], ["Ga", 0.5, 0.0, 0.4979], ["Ga", 0.6667, 0.3333, 0.4979], ["Ga", 0.8333, 0.6667, 0.4979], ["Ga", 0.8333, 0.1667, 0.4979], ["N", 0.1667, 0.6667, 0.484], ["N", 0.3333, 1.0, 0.484], ["N", 0.1667, 0.1667, 0.484], ["N", 0.3333, 0.5, 0.484], ["N", 0.5, 0.8333, 0.484], ["N", 0.5, 0.3333, 0.484], ["N", 0.6667, 0.6667, 0.484], ["N", 0.8333, 1.0, 0.484], ["N", 0.6667, 0.1667, 0.484], ["N", 0.8333, 0.5, 0.484], ["N", 0.0, 0.8333, 0.484], ["N", 1.0, 0.3333, 0.484], ["Ga", 0.1667, 0.6667, 0.4414], ["Ga", 0.3333, 1.0, 0.4414], ["Ga", 0.1667, 0.1667, 0.4414], ["Ga", 0.3333, 0.5, 0.4414], ["Ga", 0.5, 0.8333, 0.4414], ["Ga", 0.5, 0.3333, 0.4414], ["Ga", 0.6667, 0.6667, 0.4414], ["Ga", 0.8333, 1.0, 0.4414], ["Ga", 0.6667, 0.1667, 0.4414], ["Ga", 0.8333, 0.5, 0.4414], ["Ga", 0.0, 0.8333, 0.4414], ["Ga", 1.0, 0.3333, 0.4414], ["N", 0.0, 0.5, 0.4274], ["N", 0.1667, 0.8333, 0.4274], ["N", 0.0, 0.0, 0.4274], ["N", 0.1667, 0.3333, 0.4274], ["N", 0.3333, 0.6667, 0.4274], ["N", 0.3333, 0.1667, 0.4274], ["N", 0.5, 0.5, 0.4274], ["N", 0.6667, 0.8333, 0.4274], ["N", 0.5, 0.0, 0.4274], ["N", 0.6667, 0.3333, 0.4274], ["N", 0.8333, 0.6667, 0.4274], ["N", 0.8333, 0.1667, 0.4274], ["Ga", 0.0, 0.5, 0.3848], ["Ga", 0.1667, 0.8333, 0.3848], ["Ga", 0.0, 0.0, 0.3848], ["Ga", 0.1667, 0.3333, 0.3848], ["Ga", 0.3333, 0.6667, 0.3848], ["Ga", 0.3333, 0.1667, 0.3848], ["Ga", 0.5, 0.5, 0.3848], ["Ga", 0.6667, 0.8333, 0.3848], ["Ga", 0.5, 0.0, 0.3848], ["Ga", 0.6667, 0.3333, 0.3848], ["Ga", 0.8333, 0.6667, 0.3848], ["Ga", 0.8333, 0.1667, 0.3848], ["N", 0.1667, 0.6667, 0.3709], ["N", 0.3333, 1.0, 0.3709], ["N", 0.1667, 0.1667, 0.3709], ["N", 0.3333, 0.5, 0.3709], ["N", 0.5, 0.8333, 0.3709], ["N", 0.5, 0.3333, 0.3709], ["N", 0.6667, 0.6667, 0.3709], ["N", 0.8333, 1.0, 0.3709], ["N", 0.6667, 0.1667, 0.3709], ["N", 0.8333, 0.5, 0.3709], ["N", 0.0, 0.8333, 0.3709], ["N", 1.0, 0.3333, 0.3709], ["H", 0.3333, 1.0, 0.3486], ["H", 0.1667, 0.1667, 0.3486], ["H", 0.3333, 0.5, 0.3486], ["H", 0.5, 0.8333, 0.3486], ["H", 0.6667, 0.6667, 0.3486], ["H", 0.6667, 0.1667, 0.3486], ["H", 0.8333, 0.5, 0.3486], ["H", 0.0, 0.8333, 0.3486], ["H", 1.0, 0.3333, 0.3486], ["Ga", 0.9981, 0.498, 0.0028], ["Ga", 0.1655, 0.8346, 0.0012], ["Ga", 0.0012, 0.0046, 0.0011], ["Ga", 0.1669, 0.3334, 0.0015], ["Ga", 0.331, 0.6654, 0.0014], ["Ga", 0.3324, 0.1701, 0.0], ["Ga", 0.5003, 0.5072, 0.9972], ["Ga", 0.6778, 0.8311, 0.9963], ["Ga", 0.5046, 0.9958, 0.0003], ["Ga", 0.6594, 0.3217, 0.9982], ["Ga", 0.8243, 0.652, 0.001], ["Ga", 0.8334, 0.1643, 0.0006], ["N", 0.1656, 0.6671, 0.0151], ["N", 0.3374, 0.0012, 0.0129], ["N", 0.1659, 0.1665, 0.0156], ["N", 0.3331, 0.5003, 0.0143], ["N", 0.5047, 0.8283, 0.0125], ["N", 0.5015, 0.3386, 0.0128], ["N", 0.6663, 0.6654, 0.0142], ["N", 0.8334, 0.9992, 0.0141], ["N", 0.6669, 0.1619, 0.0149], ["N", 0.8278, 0.489, 0.0144], ["N", 0.994, 0.8306, 0.0125], ["N", 0.9989, 0.331, 0.0147], ["Ga", 0.1669, 0.6668, 0.0572], ["Ga", 0.3347, 0.0009, 0.0561], ["Ga", 0.1668, 0.1668, 0.0573], ["Ga", 0.3342, 0.5, 0.0566], ["Ga", 0.5017, 0.8328, 0.0558], ["Ga", 0.501, 0.3353, 0.0555], ["Ga", 0.6657, 0.6666, 0.0562], ["Ga", 0.8325, 0.9994, 0.0564], ["Ga", 0.667, 0.1667, 0.0568], ["Ga", 0.8317, 0.4979, 0.0567], ["Ga", 0.9986, 0.833, 0.0562], ["Ga", 0.9997, 0.3324, 0.057], ["N", 0.0, 0.5, 0.0705], ["N", 0.1667, 0.8333, 0.0705], ["N", 0.0, 0.0, 0.0705], ["N", 0.1667, 0.3333, 0.0705], ["N", 0.3333, 0.6667, 0.0705], ["N", 0.3333, 0.1667, 0.0705], ["N", 0.5, 0.5, 0.0705], ["N", 0.6667, 0.8333, 0.0705], ["N", 0.5, 0.0, 0.0705], ["N", 0.6667, 0.3333, 0.0705], ["N", 0.8333, 0.6667, 0.0705], ["N", 0.8333, 0.1667, 0.0705], ["Ga", 0.0, 0.5, 0.1131], ["Ga", 0.1667, 0.8333, 0.1131], ["Ga", 0.0, 0.0, 0.1131], ["Ga", 0.1667, 0.3333, 0.1131], ["Ga", 0.3333, 0.6667, 0.1131], ["Ga", 0.3333, 0.1667, 0.1131], ["Ga", 0.5, 0.5, 0.1131], ["Ga", 0.6667, 0.8333, 0.1131], ["Ga", 0.5, 0.0, 0.1131], ["Ga", 0.6667, 0.3333, 0.1131], ["Ga", 0.8333, 0.6667, 0.1131], ["Ga", 0.8333, 0.1667, 0.1131], ["N", 0.1667, 0.6667, 0.1271], ["N", 0.3333, 1.0, 0.1271], ["N", 0.1667, 0.1667, 0.1271], ["N", 0.3333, 0.5, 0.1271], ["N", 0.5, 0.8333, 0.1271], ["N", 0.5, 0.3333, 0.1271], ["N", 0.6667, 0.6667, 0.1271], ["N", 0.8333, 1.0, 0.1271], ["N", 0.6667, 0.1667, 0.1271], ["N", 0.8333, 0.5, 0.1271], ["N", 0.0, 0.8333, 0.1271], ["N", 1.0, 0.3333, 0.1271], ["Ga", 0.1667, 0.6667, 0.1697], ["Ga", 0.3333, 1.0, 0.1697], ["Ga", 0.1667, 0.1667, 0.1697], ["Ga", 0.3333, 0.5, 0.1697], ["Ga", 0.5, 0.8333, 0.1697], ["Ga", 0.5, 0.3333, 0.1697], ["Ga", 0.6667, 0.6667, 0.1697], ["Ga", 0.8333, 1.0, 0.1697], ["Ga", 0.6667, 0.1667, 0.1697], ["Ga", 0.8333, 0.5, 0.1697], ["Ga", 0.0, 0.8333, 0.1697], ["Ga", 1.0, 0.3333, 0.1697], ["N", 0.0, 0.5, 0.1836], ["N", 0.1667, 0.8333, 0.1836], ["N", 0.0, 0.0, 0.1836], ["N", 0.1667, 0.3333, 0.1836], ["N", 0.3333, 0.6667, 0.1836], ["N", 0.3333, 0.1667, 0.1836], ["N", 0.5, 0.5, 0.1836], ["N", 0.6667, 0.8333, 0.1836], ["N", 0.5, 0.0, 0.1836], ["N", 0.6667, 0.3333, 0.1836], ["N", 0.8333, 0.6667, 0.1836], ["N", 0.8333, 0.1667, 0.1836], ["Ga", 0.0, 0.5, 0.2262], ["Ga", 0.1667, 0.8333, 0.2262], ["Ga", 0.0, 0.0, 0.2262], ["Ga", 0.1667, 0.3333, 0.2262], ["Ga", 0.3333, 0.6667, 0.2262], ["Ga", 0.3333, 0.1667, 0.2262], ["Ga", 0.5, 0.5, 0.2262], ["Ga", 0.6667, 0.8333, 0.2262], ["Ga", 0.5, 0.0, 0.2262], ["Ga", 0.6667, 0.3333, 0.2262], ["Ga", 0.8333, 0.6667, 0.2262], ["Ga", 0.8333, 0.1667, 0.2262], ["N", 0.1667, 0.6667, 0.2402], ["N", 0.3333, 1.0, 0.2402], ["N", 0.1667, 0.1667, 0.2402], ["N", 0.3333, 0.5, 0.2402], ["N", 0.5, 0.8333, 0.2402], ["N", 0.5, 0.3333, 0.2402], ["N", 0.6667, 0.6667, 0.2402], ["N", 0.8333, 1.0, 0.2402], ["N", 0.6667, 0.1667, 0.2402], ["N", 0.8333, 0.5, 0.2402], ["N", 0.0, 0.8333, 0.2402], ["N", 1.0, 0.3333, 0.2402], ["H", 0.3333, 1.0, 0.2624], ["H", 0.1667, 0.1667, 0.2624], ["H", 0.3333, 0.5, 0.2624], ["H", 0.5, 0.8333, 0.2624], ["H", 0.6667, 0.6667, 0.2624], ["H", 0.6667, 0.1667, 0.2624], ["H", 0.8333, 0.5, 0.2624], ["H", 0.0, 0.8333, 0.2624], ["H", 1.0, 0.3333, 0.2624], ["N", 0.1885, 0.3271, 0.6527], ["Al", 0.5416, 0.0401, 0.7095], ["Al", 0.0425, 0.8655, 0.839], ["N", 0.7111, 0.4939, 0.7978], ["Al", 0.3129, 0.8994, 0.6778], ["O", 0.6962, 0.6483, 0.7242], ["N", 0.8778, 0.7665, 0.8666], ["O", 0.0312, 0.3257, 0.8076], ["N", 0.6727, 0.7587, 0.8123], ["O", 0.8265, 0.5067, 0.8959], ["O", 0.8208, 0.8832, 0.7609], ["N", 0.4823, 0.8622, 0.8036], ["N", 0.2168, 0.758, 0.9138], ["Si", 0.584, 0.3765, 0.7737], ["Al", 0.8541, 0.0168, 0.9406], ["N", 0.8292, 0.1416, 0.6518], ["Si", 0.1725, 0.1937, 0.9474], ["O", 0.9768, 0.5331, 0.7968], ["Al", 0.5189, 0.4992, 0.7215], ["Si", 0.6726, 0.1463, 0.9462], ["Si", 0.8415, 0.515, 0.6627], ["O", 0.3042, 0.4978, 0.9074], ["Al", 0.651, 0.9133, 0.8214], ["O", 0.5218, 0.3404, 0.9136], ["O", 0.4732, 0.6928, 0.8549], ["N", 0.7194, 0.1985, 0.7025], ["O", 0.3768, 0.0157, 0.9302], ["N", 0.2641, 0.9757, 0.8233], ["Al", 0.5958, 0.7208, 0.9296], ["O", 0.6642, 0.1213, 0.9113], ["Al", 0.6198, 0.1629, 0.7736], ["N", 0.0022, 0.8696, 0.9216], ["N", 0.7409, 0.8405, 0.9562], ["N", 0.6658, 0.8454, 0.6529], ["N", 0.9825, 0.6727, 0.7486], ["O", 0.8571, 0.9895, 0.9019], ["O", 0.4458, 0.9446, 0.6488], ["Al", 0.863, 0.65, 0.7194], ["Al", 0.0676, 0.5766, 0.8346], ["Al", 0.184, 0.9056, 0.9236], ["Si", 0.1977, 0.1377, 0.8801], ["Al", 0.3687, 0.0495, 0.8581], ["O", 0.6667, 0.3258, 0.7503], ["Al", 0.3287, 0.4975, 0.6675], ["N", 0.3867, 0.0567, 0.7039], ["Si", 0.8886, 0.189, 0.7948], ["Al", 0.8749, 0.0726, 0.8585], ["N", 0.7533, 0.2211, 0.8007], ["N", 0.8337, 0.5027, 0.6985], ["N", 0.4986, 0.5422, 0.9555], ["O", 0.6367, 0.5034, 0.8589], ["N", 0.6552, 0.9712, 0.8607], ["Al", 0.8416, 0.7501, 0.94], ["Al", 0.2916, 0.3358, 0.8365], ["Al", 0.319, 0.8386, 0.8211], ["Si", 0.2084, 0.7294, 0.8775], ["N", 0.9108, 0.1823, 0.7579], ["O", 0.2507, 0.2356, 0.8026], ["O", 0.1668, 0.8162, 0.7069], ["O", 0.153, 0.8061, 0.962], ["O", 0.3022, 0.6497, 0.96], ["Al", 0.4167, 0.6626, 0.8181], ["Al", 0.4912, 0.8138, 0.6635], ["N", 0.3406, 0.6531, 0.6521], ["O", 0.786, 0.5981, 0.9616], ["Si", 0.3065, 0.5649, 0.7335], ["Al", 0.7807, 0.1063, 0.7294], ["Al", 0.6235, 0.4912, 0.9369], ["N", 0.6985, 0.6458, 0.9121], ["O", 0.0177, 0.0672, 0.9606], ["O", 0.9412, 0.4482, 0.6522], ["N", 0.529, 0.3623, 0.6978], ["Al", 0.5285, 0.3242, 0.8743], ["Si", 0.6709, 0.1264, 0.8745], ["O", 0.1751, 0.5925, 0.7253], ["O", 0.1709, 0.1877, 0.9122], ["O", 0.1704, 0.8847, 0.6537], ["N", 0.5905, 0.0227, 0.7478], ["Si", 0.1377, 0.7101, 0.7351], ["O", 0.2357, 0.0608, 0.759], ["Si", 0.165, 0.435, 0.8875], ["Al", 0.804, 0.3955, 0.8128], ["Al", 0.4513, 0.1953, 0.9386], ["O", 0.4863, 0.4923, 0.65], ["Si", 0.5352, 0.3817, 0.6608], ["O", 0.1695, 0.3335, 0.862], ["N", 0.9501, 0.8137, 0.8039], ["Al", 0.2946, 0.1042, 0.7943], ["O", 0.551, 0.9858, 0.96], ["Si", 0.7709, 0.6097, 0.882], ["O", 0.9247, 0.8208, 0.7035], ["Si", 0.9411, 0.9033, 0.89], ["N", 0.4171, 0.4942, 0.8151], ["O", 0.2808, 0.833, 0.7539], ["N", 0.0163, 0.3714, 0.9082], ["N", 0.8491, 0.0323, 0.8138], ["N", 0.6229, 0.262, 0.9584], ["Al", 0.457, 0.8518, 0.7638], ["O", 0.7799, 0.9694, 0.7041], ["O", 0.013, 0.4954, 0.962], ["O", 0.4282, 0.6906, 0.7521], ["N", 0.0372, 0.0326, 0.8631], ["N", 0.1368, 0.5565, 0.8701], ["Al", 0.3219, 0.5035, 0.9445], ["O", 0.1901, 0.1555, 0.6968], ["Al", 0.8816, 0.2803, 0.6778], ["N", 0.4769, 0.4174, 0.7573], ["O", 0.4016, 0.2214, 0.6518], ["N", 0.9786, 0.0104, 0.6577], ["Al", 0.1221, 0.4844, 0.7888], ["N", 0.3675, 0.8589, 0.8637], ["Al", 0.9988, 0.3394, 0.9456], ["N", 0.3732, 0.5153, 0.7064], ["Al", 0.0074, 0.8578, 0.6693], ["O", 0.2352, 0.009, 0.8876], ["Al", 0.3594, 0.1932, 0.6915], ["O", 0.4506, 0.8634, 0.6971], ["O", 0.8893, 0.4585, 0.8457], ["Al", 0.6162, 0.576, 0.8215], ["N", 0.1648, 0.3402, 0.9592], ["N", 0.6849, 0.4088, 0.6465], ["Al", 0.3365, 0.3929, 0.7807], ["Al", 0.1472, 0.6547, 0.9468], ["N", 0.2327, 0.6375, 0.8119], ["N", 0.2089, 0.4285, 0.7591], ["Al", 0.6843, 0.3407, 0.7115], ["N", 0.3465, 0.2382, 0.8608], ["N", 0.5586, 0.1793, 0.8646], ["Al", 0.4187, 0.879, 0.9294], ["N", 0.0085, 0.2506, 0.6997], ["N", 0.3076, 0.1828, 0.9602], ["Si", 0.5038, 0.8249, 0.8744], ["Si", 0.8068, 0.9898, 0.6656], ["Al", 0.9215, 0.4226, 0.8819], ["O", 0.4933, 0.2115, 0.7884], ["Si", 0.8325, 0.8679, 0.7964], ["Al", 0.9123, 0.6521, 0.7852], ["N", 0.8341, 0.1696, 0.9573], ["O", 0.8404, 0.2198, 0.8672], ["Si", 0.0938, 0.1951, 0.676], ["N", 0.5117, 0.8053, 0.911], ["Al", 0.0651, 0.2834, 0.7374], ["Al", 0.795, 0.8382, 0.7248], ["O", 0.1008, 0.7424, 0.8522], ["O", 0.8985, 0.6798, 0.6506], ["Al", 0.2648, 0.9699, 0.7338]]}, "definitions": "The barrier for holes is the channel's valence edge less the insulator's, and that for electrons is the insulator's conduction edge less the channel's. By our own rule, the glass's valence edge passes over one filled level for every 20 anions, which in oxides usually puts it 0.2 to 0.7 eV under the highest, and with nitrogen can put it further. Its conduction edge passes over up to as many empty levels that are spread over fewer than ten atoms.", "run_times": ["r²SCAN and HSE06 on the channel's crystal (4 atoms): 11 s on 16 vCPUs (Intel Xeon).", "melt, quench and vibrations of the glass with PET-MAD, 6 runs (130 atoms): 1,244 to 4,023 s each on 4 vCPUs (AMD EPYC, Intel Xeon).", "r²SCAN relaxation of the glass in the DFT code, 6 runs (130 atoms): 96 to 415 s each on 16 vCPUs (AMD EPYC, Intel Xeon).", "levels of the glass in the DFT code, once with HSE06 and twice with dielectric-dependent PBE0, 6 runs (130 atoms): 107 to 414 s each on 16 vCPUs (AMD EPYC, Intel Xeon).", "melt and quench of the insulator on the channel with PET-MAD, 10 runs (314 atoms): 701 to 1,709 s each on 16 vCPUs (AMD EPYC, Intel Xeon).", "r²SCAN relaxation of the stack in the DFT code, 10 runs (404 atoms): 307 to 1,190 s each on 16 vCPUs (AMD EPYC, Intel Xeon)."]}